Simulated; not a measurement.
{"formula": "Mg4Sb2O9", "space_group": "P-3c1", "property": "infrared spectrum", "method": {"name": "r²SCAN, from the harmonic vibrations at Γ and the Born charges", "program": "dft", "known_error": "In our tests of r²SCAN on 200 measured infrared and Raman lines of 41 crystals, half of the frequencies were within 1.6% and nine in ten within 7%, soft ones worst, but no intensity was compared with a measurement."}, "notes": ["By symmetry, the optical modes are 7A1g + 15Eg, seen in Raman spectra alone; 7A2u + 14Eu, seen in infrared spectra alone; and 7A1u + 8A2g, seen in neither.", "Only a few kinds of bond are examined in naming a mode's motion, so it may also stretch others.", "The lines are at their harmonic, transverse frequencies. Stability away from Γ wasn't calculated. Intensities are areas, averaged over directions and for a mole of the formula as it's written. A relative one has the largest as 100, and is null where symmetry forbids the line. Brackets give the direction of the field that is absorbed. Only the main shares of the kinetic energy are given.", "The values leave out spin–orbit coupling.", "The remaining notes are on the crystal's structure and ground state.", "The gap in r²SCAN is typically 20 to 30% too narrow, by our tests."], "caution": "Some of these results are doubtful; see the notes after them.", "values": {"infrared_active_lines": 21, "strongest_line_cm-1": 306, "its_intensity_km_per_mol": 1654, "total_intensity_km_per_mol": 9320, "highest_polar_longitudinal_frequency_cm-1": 752, "lines": [{"frequency_cm-1": 94, "symmetry": "Eg", "relative_intensity": null, "raman_active": true, "kinetic_energy": "Sb 57%, O 27%, Mg 16%"}, {"frequency_cm-1": 99, "symmetry": "Eu (⊥ c)", "relative_intensity": 0, "raman_active": false, "kinetic_energy": "Sb 54%, O 26%, Mg 20%"}, {"frequency_cm-1": 138, "symmetry": "A2g", "relative_intensity": null, "raman_active": false, "kinetic_energy": "Sb 78%, O 20%"}, {"frequency_cm-1": 152, "symmetry": "Eg", "relative_intensity": null, "raman_active": true, "kinetic_energy": "Sb 76%, O 19%"}, {"frequency_cm-1": 206, "symmetry": "A1u", "relative_intensity": null, "raman_active": false, "kinetic_energy": "Mg 55%, O 39%"}, {"frequency_cm-1": 207, "symmetry": "A2u (∥ c)", "relative_intensity": 1, "raman_active": false, "kinetic_energy": "Mg 49%, Sb 36%"}, {"frequency_cm-1": 230, "symmetry": "A1g", "relative_intensity": null, "raman_active": true, "kinetic_energy": "Mg 74%, Sb 21%"}, {"frequency_cm-1": 238, "symmetry": "A2g", "relative_intensity": null, "raman_active": false, "kinetic_energy": "Mg 87%"}, {"frequency_cm-1": 247, "symmetry": "A1u", "relative_intensity": null, "raman_active": false, "kinetic_energy": "Sb 70%, Mg 26%"}, {"frequency_cm-1": 247, "symmetry": "Eu (⊥ c)", "relative_intensity": 0, "raman_active": false, "kinetic_energy": "Mg 59%, O 35%"}, {"frequency_cm-1": 266, "symmetry": "Eu (⊥ c)", "relative_intensity": 1, "raman_active": false, "kinetic_energy": "Mg 43%, O 29%, Sb 29%"}, {"frequency_cm-1": 279, "symmetry": "A1g", "relative_intensity": null, "raman_active": true, "kinetic_energy": "Sb 60%, Mg 27%"}, {"frequency_cm-1": 284, "symmetry": "Eg", "relative_intensity": null, "raman_active": true, "kinetic_energy": "O 94%"}, {"frequency_cm-1": 288, "symmetry": "A2g", "relative_intensity": null, "raman_active": false, "kinetic_energy": "Mg 80%, O 19%"}, {"frequency_cm-1": 304, "symmetry": "Eg", "relative_intensity": null, "raman_active": true, "kinetic_energy": "O 79%"}, {"frequency_cm-1": 306, "symmetry": "A2u (∥ c)", "relative_intensity": 100, "raman_active": false, "kinetic_energy": "O 76%, Mg 20%"}, {"frequency_cm-1": 324, "symmetry": "Eg", "relative_intensity": null, "raman_active": true, "kinetic_energy": "Mg 73%, O 16%"}, {"frequency_cm-1": 326, "symmetry": "Eu (⊥ c)", "relative_intensity": 0, "raman_active": false, "kinetic_energy": "O 58%, Mg 41%"}, {"frequency_cm-1": 328, "symmetry": "A1g", "relative_intensity": null, "raman_active": true, "kinetic_energy": "Mg 76%, O 19%"}, {"frequency_cm-1": 333, "symmetry": "Eu (⊥ c)", "relative_intensity": 50, "raman_active": false, "kinetic_energy": "O 66%, Mg 34%"}, {"frequency_cm-1": 347, "symmetry": "Eg", "relative_intensity": null, "raman_active": true, "kinetic_energy": "Mg 53%, O 39%"}, {"frequency_cm-1": 350, "symmetry": "Eg", "relative_intensity": null, "raman_active": true, "kinetic_energy": "Mg 63%, O 34%", "motion": "stretches Mg–O"}, {"frequency_cm-1": 352, "symmetry": "Eu (⊥ c)", "relative_intensity": 10, "raman_active": false, "kinetic_energy": "Mg 76%, Sb 18%"}, {"frequency_cm-1": 366, "symmetry": "A2g", "relative_intensity": null, "raman_active": false, "kinetic_energy": "O 85%", "motion": "stretches Mg–O"}, {"frequency_cm-1": 369, "symmetry": "A2u (∥ c)", "relative_intensity": 0, "raman_active": false, "kinetic_energy": "Mg 66%, O 34%"}, {"frequency_cm-1": 372, "symmetry": "Eg", "relative_intensity": null, "raman_active": true, "kinetic_energy": "Mg 85%", "motion": "stretches Mg–O"}, {"frequency_cm-1": 376, "symmetry": "Eu (⊥ c)", "relative_intensity": 12, "raman_active": false, "kinetic_energy": "Mg 77%", "motion": "stretches Mg–O"}, {"frequency_cm-1": 391, "symmetry": "A2u (∥ c)", "relative_intensity": 28, "raman_active": false, "kinetic_energy": "O 73%, Mg 26%", "motion": "stretches Mg–O"}, {"frequency_cm-1": 391, "symmetry": "Eg", "relative_intensity": null, "raman_active": true, "kinetic_energy": "O 64%, Mg 30%"}, {"frequency_cm-1": 399, "symmetry": "Eu (⊥ c)", "relative_intensity": 35, "raman_active": false, "kinetic_energy": "O 87%"}, {"frequency_cm-1": 406, "symmetry": "A1u", "relative_intensity": null, "raman_active": false, "kinetic_energy": "Mg 73%, Sb 16%", "motion": "stretches Mg–O"}, {"frequency_cm-1": 410, "symmetry": "A1g", "relative_intensity": null, "raman_active": true, "kinetic_energy": "O 85%", "motion": "stretches Mg–O"}, {"frequency_cm-1": 414, "symmetry": "A2g", "relative_intensity": null, "raman_active": false, "kinetic_energy": "O 96%"}, {"frequency_cm-1": 420, "symmetry": "Eg", "relative_intensity": null, "raman_active": true, "kinetic_energy": "O 75%, Mg 24%", "motion": "stretches Mg–O"}, {"frequency_cm-1": 426, "symmetry": "A1u", "relative_intensity": null, "raman_active": false, "kinetic_energy": "O 84%, Mg 16%"}, {"frequency_cm-1": 434, "symmetry": "Eg", "relative_intensity": null, "raman_active": true, "kinetic_energy": "O 68%, Mg 22%", "motion": "stretches Mg–O"}, {"frequency_cm-1": 438, "symmetry": "Eu (⊥ c)", "relative_intensity": 45, "raman_active": false, "kinetic_energy": "O 87%", "motion": "stretches Mg–O"}, {"frequency_cm-1": 443, "symmetry": "Eu (⊥ c)", "relative_intensity": 52, "raman_active": false, "kinetic_energy": "O 90%", "motion": "stretches Mg–O"}, {"frequency_cm-1": 465, "symmetry": "A2u (∥ c)", "relative_intensity": 22, "raman_active": false, "kinetic_energy": "O 95%", "motion": "stretches Mg–O"}, {"frequency_cm-1": 493, "symmetry": "Eg", "relative_intensity": null, "raman_active": true, "kinetic_energy": "O 89%", "motion": "stretches Sb–O and Mg–O"}, {"frequency_cm-1": 494, "symmetry": "Eu (⊥ c)", "relative_intensity": 87, "raman_active": false, "kinetic_energy": "O 89%", "motion": "stretches Mg–O and Sb–O"}, {"frequency_cm-1": 505, "symmetry": "A1g", "relative_intensity": null, "raman_active": true, "kinetic_energy": "O 87%", "motion": "stretches Mg–O"}, {"frequency_cm-1": 505, "symmetry": "A2g", "relative_intensity": null, "raman_active": false, "kinetic_energy": "O 94%", "motion": "stretches Mg–O"}, {"frequency_cm-1": 526, "symmetry": "A1u", "relative_intensity": null, "raman_active": false, "kinetic_energy": "O 79%, Mg 21%", "motion": "stretches Mg–O"}, {"frequency_cm-1": 567, "symmetry": "Eu (⊥ c)", "relative_intensity": 1, "raman_active": false, "kinetic_energy": "O 97%", "motion": "stretches Mg–O"}, {"frequency_cm-1": 570, "symmetry": "Eg", "relative_intensity": null, "raman_active": true, "kinetic_energy": "O 97%", "motion": "stretches Mg–O"}, {"frequency_cm-1": 602, "symmetry": "A2u (∥ c)", "relative_intensity": 33, "raman_active": false, "kinetic_energy": "O 82%", "motion": "stretches Sb–O"}, {"frequency_cm-1": 645, "symmetry": "Eu (⊥ c)", "relative_intensity": 50, "raman_active": false, "kinetic_energy": "O 92%", "motion": "stretches Sb–O"}, {"frequency_cm-1": 646, "symmetry": "A1g", "relative_intensity": null, "raman_active": true, "kinetic_energy": "O 99%", "motion": "stretches Sb–O"}, {"frequency_cm-1": 647, "symmetry": "A1u", "relative_intensity": null, "raman_active": false, "kinetic_energy": "O 98%", "motion": "stretches Sb–O"}, {"frequency_cm-1": 652, "symmetry": "Eu (⊥ c)", "relative_intensity": 28, "raman_active": false, "kinetic_energy": "O 93%", "motion": "stretches Sb–O"}, {"frequency_cm-1": 661, "symmetry": "A2g", "relative_intensity": null, "raman_active": false, "kinetic_energy": "O 89%", "motion": "stretches Sb–O and Mg–O"}, {"frequency_cm-1": 680, "symmetry": "Eg", "relative_intensity": null, "raman_active": true, "kinetic_energy": "O 94%", "motion": "stretches Sb–O"}, {"frequency_cm-1": 684, "symmetry": "Eg", "relative_intensity": null, "raman_active": true, "kinetic_energy": "O 94%", "motion": "stretches Sb–O"}, {"frequency_cm-1": 686, "symmetry": "A2u (∥ c)", "relative_intensity": 9, "raman_active": false, "kinetic_energy": "O 96%", "motion": "stretches Sb–O and Mg–O"}, {"frequency_cm-1": 731, "symmetry": "A1g", "relative_intensity": null, "raman_active": true, "kinetic_energy": "O 92%", "motion": "stretches Sb–O"}, {"frequency_cm-1": 736, "symmetry": "A1u", "relative_intensity": null, "raman_active": false, "kinetic_energy": "O 85%", "motion": "stretches Mg–O and Sb–O"}, {"frequency_cm-1": 737, "symmetry": "A2g", "relative_intensity": null, "raman_active": false, "kinetic_energy": "O 88%", "motion": "stretches Sb–O"}]}, "structure": {"cell": {"a": 5.169, "c": 13.962}, "sites": [["Mg", "4d", "1/3", "2/3", 0.0175], ["Mg", "4d", "1/3", "2/3", 0.3131], ["Sb", "4c", 0, 0, 0.1441], ["O", "6f", 0.2864, 0, 0.25], ["O", "12g", 0.0288, 0.3525, 0.9144]], "relaxed_in": "r²SCAN", "starting_structure": "a calculated one from the Alexandria database"}, "ground_state": {"method": "r²SCAN", "program": "dft", "energy_above_hull_meV_per_atom": 0, "magnetic_order": "none"}, "notes_on_the_results": {"notes": ["The second strongest line, at 494 cm⁻¹, is 87% as strong as the strongest, so a small error could make them change places.", "The Born charges, as means over directions and each element's atoms, are 2.17 for Mg, 4.21 for Sb and −1.90 for O. A line's dipole needn't follow from the mean Born charges, since their principal values run from 1.70 to 2.48 for Mg and from −2.44 to −1.43 for O."]}, "run_times": {"this_property": ["r²SCAN DFPT Γ-point phonons, permittivity and Born charges with their ground state (30 atoms, 36 k-points, further k-points of its own for the field's response): 64 s on 16 vCPUs (AMD EPYC)."]}}